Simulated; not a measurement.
{"formula": "LaAg3P2S8", "space_group": "C2/c", "property": "point defect", "of": {"defect": "F on S's site", "site": ["S", "8f", 0.1391, 0.2494, 0.3094]}, "method": {"name": "HSE06 supercell at one k-point, with the atoms held where r²SCAN left them after a search in PBEsol, and corrected for its size", "program": "VASP 6.6.1, with our DFT code for the band gap and the permittivities, and pydefect 0.10.1 for the correction"}, "notes": ["Only the nearest neighbours are listed, so longer bonds may be left out.", "The remaining notes are on the crystal's structure and ground state.", "r²SCAN puts Cu's and Ag's filled d levels too high, so such a compound's gap is typically 0.6 to 1.1 eV too narrow, and can close."], "caution": "Some of these results are doubtful; see the notes after them.", "structure": {"cell": {"a": 16.995, "b": 9.477, "c": 9.63, "beta": 123.26}, "sites": [["Ag", "4e", 0, 0.0688, 0.25], ["Ag", "8f", 0.1488, 0.1105, 0.7663], ["La", "4e", 0, 0.4631, 0.25], ["P", "8f", 0.1003, 0.2504, 0.0679], ["S", "8f", 0.0402, 0.3131, 0.5756], ["S", "8f", 0.1256, 0.0516, 0.0173], ["S", "8f", 0.1391, 0.2494, 0.3094], ["S", "8f", 0.172, 0.3988, 0.0269]], "relaxed_in": "r²SCAN", "starting_structure": "a guess, made by putting other elements into another crystal's structure, and relaxing or resizing it with learned potentials"}, "values": {"host_band_gap_eV": 3.04, "stable_charges": [1, -1], "transition_levels": [{"charges": "+1/-1", "above_valence_band_eV": 1.53, "below_conduction_band_eV": 1.51}]}, "ground_state": {"method": "r²SCAN", "program": "our DFT code", "energy_above_hull_meV_per_atom": 12, "magnetic_order": "none"}, "notes_on_the_results": {"notes": ["Charges from +1 to −1 were calculated, in a supercell of 56 atoms whose images lie 9.5 Å apart. There, at one mean-value k-point, away from Γ, VASP relaxed 13 defect structures with PBEsol, and then, with r²SCAN, the best at each charge that the defect held. A relaxation stops, often at its first step in the second functional, once it is predicted to gain under 4 meV more in the first or 8 meV in the second, and that gain is counted. One that runs out of steps may have up to 50 meV left. The size correction (after Kumagai and Oba) uses a static permittivity of 7.1 to 12.4 by axis. Of three sites it is on the one that is lowest at a charge of +1, by 0.00 and 0.40 eV in PBEsol. Its other charges were started only there, and on another site its levels may differ. Of the four sites that S has, only three were calculated.", "VASP then ran HSE06 on four of the defect's structures and on the perfect cell, with the atoms held. Those are the states that were stable in r²SCAN or might become so, and the hybrid hasn't tested any other charge. The valence-band top is the perfect cell's highest level, moved by r²SCAN's step from its k-point to the true top, and the gap of 3.0 eV is HSE06's by our DFT code.", "As the Fermi level rises through the gap, the defect's charge goes from +1 to −1. (+1/−1) lies 1.53 eV above the valence-band top and 1.51 eV below the conduction-band bottom. It takes more than one electron at once (negative U), and there the charge 0 lies 0.29 eV higher.", "Counting from the valence-band top, the study from r²SCAN's energies, in the same gap, has (+1/−1) at 1.43 eV.", "At a charge of +1, it has 1 P at 1.68 Å and 1 La at 2.67 Å, where S had 1 P at 2.04 Å, 1 Ag at 2.71 Å and 1 La at 2.92 Å (of which 1 Ag is now 3.37 Å away), and lies 0.6 Å off the site. At a charge of −1, it has 1 La at 2.15 Å and 1 Ag at 2.59 Å, where S had 1 P at 2.04 Å, 1 Ag at 2.71 Å and 1 La at 2.92 Å (of which 1 P is now 2.87 Å away), and lies 1.1 Å off the site.", "Much of the conduction-band bottom lies on La, whose 4f levels r²SCAN misplaces, so the defect's levels are less sure than usual.", "HSE06 often makes so wide a gap too narrow, by a few tenths of an eV or, in the widest, by over 2 eV, so levels may lie further from one edge or both than is given, and one just inside the true gap may be missed."], "on_the_method": {"known_error": "Twenty donors' levels were 0.13 eV from measured ones on average, but the eight deeper than 0.1 eV were 0.3 off and the worst 1.2."}}, "run_times": {"this_property": ["Our DFT code, r²SCAN single point (28 atoms, 16 k-points): 10 s on 4 vCPUs (AMD EPYC).", "Our DFT code, HSE06 single point with band energies (28 atoms, 16 k-points, bands at 4 k-points): 3.6 min on 32 vCPUs (Intel Xeon).", "Our DFT code, r²SCAN single point with band energies (28 atoms, 3×3×3 k-mesh, bands at 4 k-points): 15 s on 16 vCPUs (Intel Xeon).", "Our DFT code, r²SCAN DFPT Γ-point phonons, permittivity and Born charges with their ground state (28 atoms, 3×3×3 k-mesh, further k-points of its own for the field's response): 4.0 min on 16 vCPUs (Intel Xeon).", "pydefect, finite-size charge corrections, 18 runs: 2 to 3 s each on 4 vCPUs (AMD EPYC), summing to 43 s.", "Its runs, timed or not, include those on the perfect crystal, and the semilocal search for the defect's structures."]}}